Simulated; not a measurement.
{"formula": "TaRuPd2", "space_group": "P4/mmm", "property": "optical response and colour of a metal", "method": {"name": "r²SCAN", "program": "dft", "known_error": "In our tests on 21 metals, its reflectance near 633 nm missed the measured one by 4 percentage points in the median, but by 19 to 28 in copper, TiN and AuAl₂, and in an earlier test by 38 in VN."}, "notes": ["The spectrum is that of independent particles, without local fields or spin–orbit coupling. The free electrons' damping isn't calculated, but taken as 0.1 eV. The transitions between bands are smeared by 0.1 eV, and their lifetimes, which would smooth peaks and dips, are left out.", "A reflectance is a flat surface's at normal incidence, and the colour is that of its mirror reflection in daylight. They and ε are means over polarisations. The film is free-standing and has that mean ε, and the sunlight is AM1.5G. The sphere is far smaller than the wavelength, and a value for a range is a mean over photon energy.", "The lowest plasmon is taken as the first energy at which ε₁ rises through zero with an ε₂ under 2, or under 5 if that zero is sharp. The strongest peak of energy loss can lie far higher. Over 8 eV ε₁ often grazes zero, so the plasmon can be many eV wide, and another zero could have counted. Its energy hasn't been tested against measurement."], "values": {"unscreened_plasma_energy_of_free_electrons_eV": 4.55, "least_unscreened_plasma_energy_over_polarisations_eV": 3.96, "polarisation_of_plasmon_and_onset": "along c", "lowest_plasmon_eV": 9.45, "interband_onset_eV": null, "reflectance_percent": {"450 nm": 60, "550 nm": 64, "633 nm": 64, "650 nm": 65}, "permittivity_at_633_nm": {"ε1": 2.7, "ε2": 44}, "interband_ε2": {"0.5 eV": 28, "0.75 eV": 32, "1 eV": 36, "1.25 eV": 31, "1.5 eV": 34, "2 eV": 42, "3 eV": 26, "5 eV": 10}, "colour_CIELAB": {"L*": 84, "a*": -1, "b*": 2, "C*": 2}, "sunlight_absorbed_by_an_opaque_piece_percent": 38, "daylight_through_a_10_nm_film_percent": 10, "width_of_hyperbolic_range_eV": 0.0, "absorption_of_a_small_sphere_in_water_um2_per_um3": {"400 to 700 nm": 8.2, "700 to 1350 nm": 2.7}, "mean_interband_ε2_from_800_to_2500_nm": 33}, "structure": {"cell": {"a": 3.828, "c": 4.065}, "sites": [["Ta", "1a", 0, 0, 0], ["Ru", "1c", 0.5, 0.5, 0], ["Pd", "2e", 0, 0.5, 0.5]], "relaxed_in": "r²SCAN", "starting_structure": "a calculated one, made by putting other elements into a structure from the Materials Project or the Crystallography Open Database and relaxing it with the learned potential PET-OMat"}, "ground_state": {"method": "r²SCAN", "program": "dft", "energy_above_hull_meV_per_atom": 57, "magnetic_order": "none"}, "notes_on_the_results": {"notes": ["The free electrons' plasma energy is 4.55 eV (4.0 across c and 5.6 along c). The plasmon is given for light polarised along c, where the crystal conducts best. That polarisation's ε₁ first rises through zero at 1.36 eV, but with an ε₂ of 28 that is too damped to count as a plasmon. The lowest zero that is sharp, or has little loss, is the plasmon at 9.45 eV.", "Up to 8 eV, the mean ε₂ of the transitions between bands has local peaks of 36 at 1.0 eV and 54 at 1.8 eV. For light polarised along c, the ε₂ of the transitions between bands is already over 1 at 0.3 eV, the lowest energy that is looked at, so no onset is given. A clear window, in which it stays under 1 just above the plasmon, is looked for only where the plasmon lies under 5 eV.", "At 633 nm, depending on the polarisation, it reflects 67% across c and 60% along c, a contrast of 7 points.", "The absorption of a small sphere of it in water has no strong, clear peak between 0.5 and 5 eV, but rises to 45 μm² per μm³ by 5 eV. The sphere's plasmon needs ε₁ near −3.5 and a small ε₂.", "From 0.55 eV to 1.35 eV, ε₁ is negative for one polarisation and positive for another, and that is the widest of several such stretches. But to count as hyperbolic it has to be larger in size than ε₂ in both, and no such range is 0.05 eV wide. Within that stretch it comes nearest at 0.68 eV, where ε is 16 + 33i across c and −24 + 46i along c."]}, "run_times": {"this_property": ["r²SCAN single point with independent-particle optics (4 atoms, 972 k-points, 486-point k-mesh for the optics, 72 bands, k·p interpolation between the k-points): 35 s on 4 vCPUs (Intel Xeon)."]}}